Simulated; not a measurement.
{"formula": "Pd6CuSn", "space_group": "P4/mmm", "property": "Mössbauer parameters", "of": {"nucleus": "119Sn"}, "method": {"name": "r²SCAN", "program": "dft", "known_error": "In our tests its isomer shifts missed 27 measured ones by 0.12 mm/s on average, and its splittings were typically a quarter off, and too large for tin(II)."}, "notes": ["The parameters are for atoms at rest. Velocities are for the γ ray of 23.87 keV. The splitting has the sign of eQVzz, for the excited level's tabulated quadrupole moment Q of −132 mb (Stone, IAEA, INDC(NDS)-0833, 2021).", "The isomer shift is against CaSnO₃ or SnO₂, from the density at the nucleus by a straight line that is fitted to the measured shifts of 27 sites. How well it ranks similar crystals hasn't been tested.", "Spin–orbit coupling is left out, which can move the gradients at and beside Sn. In our tests it moved some heavy elements' by next to nothing, and Bi's in Bi₂Se₃ by over half."], "structure": {"cell": {"a": 4.004, "c": 7.533}, "sites": [["Pd", "1a", 0, 0, 0], ["Pd", "1b", 0, 0, 0.5], ["Pd", "4i", 0, 0.5, 0.2418], ["Cu", "1c", 0.5, 0.5, 0], ["Sn", "1d", 0.5, 0.5, 0.5]], "relaxed_in": "r²SCAN", "starting_structure": "a calculated one from the Alexandria database"}, "values": {"sites": {"Sn": {"isomer_shift_mm_per_s": 1.5, "quadrupole_splitting_mm_per_s": 0.21, "Vzz_1e21_V_per_m2": -2.56, "asymmetry": 0, "Vzz_axis": "along c"}}}, "ground_state": {"method": "r²SCAN", "program": "dft", "energy_above_hull_meV_per_atom": 42, "magnetic_order": "none"}, "notes_on_the_results": {"notes": ["By Löwdin's projections, Sn's valence shell holds 1.35 s and 2.56 p electrons, of which the p orbital along the axis of Vzz holds 0.88 electrons, and the two across it 0.84 each on average. These counts move charge from anions to cations, so they compare only between sites with like neighbours, and to about 0.03 electron. In our tests an imbalance of under 0.2 electron followed the gradient poorly. In a few test crystals an s electron was worth about +3.6 mm/s of shift, and a p electron −0.4."]}, "run_times": {"this_property": ["r²SCAN single point with electric field gradients (8 atoms, 3,200 k-points): 20 s on 16 vCPUs (AMD EPYC).", "r²SCAN single point with electric field gradients (8 atoms, 1,452 k-points): 29 s on 4 vCPUs (AMD EPYC).", "r²SCAN single point (8 atoms, 720 k-points): 29 s on 4 vCPUs (AMD EPYC).", "Together these used 9.2 vCPU-minutes."]}}